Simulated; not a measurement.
{"formula": "Pu2N2F7", "space_group": "Cmmm", "property": "relaxed structure and formation energy", "method": {"name": "r²SCAN+rVV10", "program": "dft", "known_error": "On compounds of Pa to Cm in our tests, with or without rVV10, it missed over 50 measured formation enthalpies by 0.07 to 0.08 eV per atom and 147 volumes by 2.2% on average."}, "notes": ["A learned potential took the relaxation's first steps, and DFT finished it. No distortion of lower symmetry was looked for, except any that an order of spins or orbitals brings, so the crystal may be unstable against one.", "In our tests the cohesive energies of Th to Cm missed by up to 1 eV per atom.", "The density takes Pu's mass number as 244.", "A label such as F1 counts that element's sites, in the structure's order.", "The formation energy is relative to distorted δ-Pu (not its usual form, antiferromagnetic in r²SCAN+rVV10, unlike the real metal), N₂ molecules and F₂ molecules.", "A partly filled 5f shell has several states in r²SCAN, and a calculation can end in one that is up to 0.1 eV per atom above the lowest, with another gap and another ranking of the magnetic orders.", "The moments on plutonium are the spins alone, without the orbital moment, which opposes the spin and is usually as large or larger. The real moments on plutonium, and their order, may be quite different, or they may vanish.", "Plutonium has no stable isotope, so this crystal is radioactive.", "r²SCAN+rVV10 can choose the wrong magnetic order, or give one to a crystal that really has none."], "caution": "Some of these results are doubtful; see the notes after them.", "values": {"formation_energy_eV_per_atom": -3.192, "cohesive_energy_eV_per_atom": 5.3, "band_gap_eV": 0.11, "gap_is_direct": true, "least_direct_gap_eV": 0.11, "density_g_per_cm3": 5.55, "volume_Å3_per_atom": 17.64, "magnetic_order": "ferromagnetic", "kind_of_order_is_decided_in_this_method": false, "net_moment_μB_per_formula_unit": 9.0, "dimensions_of_bonding": 2, "is_polar": false, "nearest_neighbours_Å": {"N–N": 1.1, "Pu–F": 2.26}, "neighbours": {"Pu": "7 F (4 at 2.26, 2 at 2.27 and 1 at 2.31 Å)", "N": "1 N at 1.10 Å", "F1": "2 Pu at 2.31 Å (180° apart)", "F2": "2 Pu at 2.27 Å (111° apart)", "F3": "2 Pu at 2.26 Å (112° apart)"}, "shortest_distances_of_other_pairs_Å": {"Pu–Pu": 3.73}}, "structure": {"cell": {"a": 7.461, "b": 8.353, "c": 6.227}, "sites": [["Pu", "4i", 0, 0.2767, 0], ["N", "4h", 0.0734, 0, 0.5], ["F", "2a", 0, 0, 0], ["F", "4l", 0, 0.5, 0.2075], ["F", "8m", 0.25, 0.25, 0.203]], "relaxed_in": "r²SCAN+rVV10", "before_relaxation": {"source": "a calculated one from the Alexandria database", "space_group": "Cmmm", "cell": {"a": 7.497, "b": 8.419, "c": 7.341}, "sites": [["Pu", "4i", 0, 0.2738, 0], ["N", "4h", 0.0743, 0, 0.5], ["F", "2a", 0, 0, 0], ["F", "4l", 0, 0.5, 0.1707], ["F", "8m", 0.25, 0.25, 0.1751]]}}, "notes_on_the_results": {"notes": ["Through its 7 F, Pu shares edges with 3 Pu, and a corner with 1 Pu. That count leaves out N.", "The strongest bonds, judged by their lengths, form layers and separate N₂ groups, and the shortest contact between those is N–F at 3.08 Å.", "No energy above the hull was calculated in this method.", "The magnetic order is undecided, since the lowest states are too close to rank with confidence.", "An order of the f orbitals strains the crystal by up to 2.0% and shifts atoms by up to 0.05 Å, which is averaged out in the structure that is given. Before that averaging, Pu has 7 F at 2.25 to 2.31 Å.", "Both edges of the gap belong to the majority spin. Its gap is called direct or indirect in the zone of the calculated cell, which is twice as large as the crystal's primitive cell and folds its bands. r²SCAN puts the filled 5f levels of plutonium too high and the empty ones too low, so the real gap may be much wider than r²SCAN's, as it was by 1.5 to 2 eV in our tests of three dioxides.", "The f electrons can settle in several states here, and a plain start needn't reach the lowest. So after a first relaxation and search of the magnetic orders, the DFT code searched for it, on coarse settings and with no symmetry imposed. The r²SCAN+rVV10 structure and order were then found again, starting from that search's orbitals, which may have less symmetry than the structure that is given. A lower state may still exist, as in a larger cell. Each search of the orbitals was also tried with a negligible U, of 10⁻⁶ eV, which can change where it ends. The crystal isn't compared with competing phases, since their orbitals weren't searched in that way. The ground state wasn't run with spin–orbit coupling, since such a run can't be started from chosen orbitals here."]}, "run_times": {"relaxation_and_ground_state": ["The learned potential PET-OMat, first guess at the structure, which DFT may not use (11 atoms): 7 s on 4 vCPUs (AMD EPYC).", "r²SCAN+rVV10 single point, 21 runs (spin-polarised): from 38 s (11 atoms, 36 k-points) to 23 min (22 atoms, 30 k-points) on 4 vCPUs (Intel Xeon), summing to 2.8 h.", "r²SCAN+rVV10 single point, 21 runs (spin-polarised): from 8 s (22 atoms, 36 k-points, light settings) to 39 min (44 atoms, 16 k-points, light settings) on 16 vCPUs, summing to 1.9 h.", "r²SCAN+rVV10 single point (22 atoms, 48 k-points, spin-polarised): 5.5 min on 8 vCPUs (Intel Xeon).", "r²SCAN+rVV10 relaxation, 10 runs (spin-polarised): from 32 s (11 atoms, 200 k-points, 2 steps) to 9.2 min (22 atoms, 96 k-points, 2 steps) on 16 vCPUs (Intel Xeon), summing to 36 min.", "r²SCAN+rVV10 relaxation, 2 runs (22 atoms, spin-polarised): 2.6 min (288 k-points, 2 steps) and 3.1 min (100 k-points, 6 steps) on 32 vCPUs.", "r²SCAN+rVV10 relaxation (22 atoms, 48 k-points, spin-polarised, 16 steps): 29 min on 4 vCPUs (Intel Xeon).", "r²SCAN+rVV10 search for the lowest filling of the orbitals, 2 runs (22 atoms, 8 k-points, spin-polarised, light settings): 2.3 to 11 min each on 8 vCPUs (Intel Xeon).", "r²SCAN+rVV10 search for the lowest filling of the orbitals, 4 runs (22 atoms, 9 k-points, spin-polarised, light settings): 3.5 to 6.8 min each on 4 vCPUs (Intel Xeon), summing to 19 min.", "r²SCAN+rVV10 single point, with its SCF unconverged, 4 runs (44 atoms, 16 k-points, spin-polarised, light settings): 15 to 41 min each on 4 vCPUs (Intel Xeon), summing to 96 min.", "r²SCAN+rVV10 single point with band energies (22 atoms, 96 k-points, bands at 108 k-points, spin-polarised): 6.8 min on 16 vCPUs (Intel Xeon).", "r²SCAN+rVV10 single point with band energies (22 atoms, 96 k-points, bands at 38 k-points, spin-polarised): 44 min on 4 vCPUs (Intel Xeon).", "Together these used 71 vCPU-hours."]}}